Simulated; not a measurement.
{"formula": "Sc8Fe2Pd", "space_group": "C2/m", "property": "relaxed structure and formation energy", "method": {"name": "r²SCAN", "program": "dft", "known_error": "On magnetic metals in our tests, it missed measured formation enthalpies by 0.08 eV per atom and volumes by 2% on average. Its competing phases and elements may have used any of our builds. Put on one zero, their energies agreed within 0.13 meV per atom in nine of ten, but about one magnetic run in fifty ended in another state."}, "notes": ["A learned potential took the relaxation's first steps, and DFT finished it. No distortion of lower symmetry was looked for, except any that an order of spins or orbitals brings, so the crystal may be unstable against one.", "The hull is built from a list of measured and predicted phases of these elements, in the same method. Most of those were relaxed by a learned potential and then loosely by DFT, which in a few left the potential's cell as it was.", "In our tests the cohesive energies of 22 transition metals missed by 0.4 eV per atom on average, and a compound carries its elements' errors in proportion.", "The states at the Fermi level are averaged over about 0.1 eV.", "A label such as Sc1 counts that element's sites, in the structure's order.", "Our list of phases has no other structure of this formula, so none was compared.", "r²SCAN puts the magnetic metals Cr, Fe and Co too low in energy beside many of their compounds, so one that has been made can seem unstable, most of all where that element is among its competing phases. In our tests, the formation energies of CoSb, Co₂P, Zr₂Co, HfCo₂, FeGe, FeSi and Cr₃Si lay about 0.1 to 0.2 eV per atom above measured ones, but those of Pt's alloys with Cr or Fe (CrPt₃, FePt, FePt₃ and Fe₃Pt) lay about as far below.", "r²SCAN can give a metal moments that are too large, or that the real one lacks, and can choose the wrong order."], "structure": {"cell": {"a": 7.975, "b": 11.817, "c": 5.104, "beta": 107.2}, "sites": [["Sc", "4g", 0, 0.2227, 0], ["Sc", "4i", 0.3734, 0, 0.1945], ["Sc", "8j", 0.2025, 0.1308, 0.5981], ["Fe", "4h", 0, 0.312, 0.5], ["Pd", "2a", 0, 0, 0]], "relaxed_in": "r²SCAN", "before_relaxation": {"source": "a calculated one from the Alexandria database", "space_group": "C2/m", "cell": {"a": 7.936, "b": 11.521, "c": 5.111, "beta": 105.73}, "sites": [["Sc", "4g", 0, 0.2314, 0], ["Sc", "4i", 0.3736, 0, 0.1919], ["Sc", "8j", 0.1986, 0.1328, 0.5921], ["Fe", "4h", 0, 0.3144, 0.5], ["Pd", "2a", 0, 0, 0]]}}, "values": {"formation_energy_eV_per_atom": -0.069, "energy_above_hull_meV_per_atom": 156, "cohesive_energy_eV_per_atom": 4.22, "band_gap_eV": 0.0, "states_at_fermi_level_per_eV_per_atom": 0.68, "unenhanced_sommerfeld_coefficient_mJ_per_K2_per_mol_of_atoms": 1.61, "density_g_per_cm3": 4.18, "volume_Å3_per_atom": 20.89, "magnetic_order": "antiferromagnetic", "kind_of_order_is_decided_in_this_method": true, "net_moment_μB_per_formula_unit": 0.0, "dimensions_of_bonding": 3, "is_polar": false, "nearest_neighbours_Å": {"Sc–Pd": 2.63, "Sc–Fe": 2.64}, "neighbours": {"Sc1": "1 Pd at 2.63 Å, 2 Fe at 2.76 Å and 8 Sc (4 at 3.16, 2 at 3.19 and 2 at 3.65 Å)", "Sc2": "2 Fe at 2.73 Å, 1 Pd at 2.85 Å and 10 Sc at 3.17 to 3.65 Å", "Sc3": "2 Fe at 2.64 and 2.65 Å (107° apart), 9 Sc at 3.09 to 3.58 Å and 2 Pd at 3.34 and 3.38 Å", "Fe": "8 Sc at 2.64 to 2.76 Å", "Pd": "12 Sc (4 at 2.63 to 2.85 and 8 at 3.34 to 3.38 Å) [distorted cuboctahedron]"}, "lowest_mixture_of_other_formulas": [{"formula": "Sc", "share_of_atoms": 0.455}, {"formula": "ScFe2", "space_group": "Fd-3m", "share_of_atoms": 0.273, "formation_energy_eV_per_atom": -0.164, "structure_is_from": "the Materials Project"}, {"formula": "Sc2Pd", "space_group": "Fd-3m", "share_of_atoms": 0.273, "formation_energy_eV_per_atom": -0.662, "structure_is_from": "the Materials Project"}], "energy_above_that_mixture_meV_per_atom": 156}, "notes_on_the_results": {"notes": ["The formation energy is relative to hcp Sc (ferromagnetic in r²SCAN, unlike the real metal; the moments lower that metal by about 40 meV per Sc atom), ferromagnetic bcc Fe and fcc Pd (ferromagnetic in r²SCAN, unlike the real metal; the moments lower that metal by about 10 meV per Pd atom)."]}, "run_times": {"relaxation_and_ground_state": ["The learned potential PET-OMat, first guess at the structure, which DFT may not use (11 atoms): 11 s on 4 vCPUs (AMD EPYC).", "r²SCAN single point, 2 runs (11 atoms): 22 s (45 k-points, spin-polarised) and 35 s (200 k-points, light settings) on 4 vCPUs (Intel Xeon).", "r²SCAN single point, 20 runs (spin-polarised): from 20 s (11 atoms, 200 k-points, light settings) to 2.1 min (22 atoms, 300 k-points) on 16 vCPUs, summing to 19 min.", "r²SCAN relaxation, 3 runs (spin-polarised, 6 steps): from 54 s (22 atoms, 96 k-points) to 3.4 min (22 atoms, 100 k-points) on 16 vCPUs, summing to 5.3 min.", "r²SCAN single point, 3 runs (11 atoms, spin-polarised, light settings): from 48 s (192 k-points) to 64 s (200 k-points) on 16 vCPUs (Intel Xeon), summing to 2.9 min.", "r²SCAN single point with band energies (22 atoms, 300 k-points, bands at 172 k-points, spin-polarised): 3.7 min on 16 vCPUs (Intel Xeon).", "Together these used 8.4 vCPU-hours."]}}